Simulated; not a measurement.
{"formula": "CeU3O8", "space_group": "Cmmm", "property": "magnetic ground state among collinear orders", "method": {"name": "r²SCAN+U (U = 1 eV on Ce and 1 eV on uranium)", "program": "our DFT code", "known_error": "On oxides and halides of Ce and uranium we have tested it on only two measured magnets, which are too few to give its error."}, "notes": ["The moments are spins alone, and a site's is that within a sphere whose radius is about 0.4 of its atom's shortest bond.", "A label such as U1 counts that element's sites, in the structure's order.", "The values with spin–orbit coupling rest on a further run, with no atom moved and the spins started along c. All the others leave it out. A small change in Ce's spin doesn't show that the coupling matters little.", "The polarisation is averaged over about 0.1 eV.", "The moments on uranium are the spins alone, without the orbital moment, which opposes the spin and is usually as large or larger. The real moments on uranium, and their order, may be quite different, or they may vanish."], "caution": "Some of these results are doubtful; see the notes after them.", "structure": {"cell": {"a": 7.729, "b": 10.938, "c": 3.886}, "sites": [["Ce", "2a", 0, 0, 0], ["U", "2b", 0.5, 0, 0], ["U", "4f", 0.25, 0.25, 0.5], ["O", "4j", 0, 0.1354, 0.5], ["O", "4j", 0, 0.3825, 0.5], ["O", "8p", 0.2355, 0.3744, 0]], "relaxed_in": "r²SCAN+U (U = 1 eV on Ce and 1 eV on uranium)", "starting_structure": "a calculated one, made by putting other elements into a structure from the Materials Project or the Crystallography Open Database and relaxing it with the learned potential PET-OMat"}, "values": {"magnetic_order": "ferromagnetic", "kind_of_order_is_decided_in_this_method": false, "net_moment_μB_per_formula_unit": 6.0, "magnetisation_T": 0.43, "site_moments_μB": {"Ce": 0.81, "U1": 1.17, "U2": [1.69, 1.63], "O1": -0.04, "O3": [-0.02, -0.05]}, "spin_polarisation_at_fermi_level_percent": 100, "whole_band_gap_of_the_insulating_spin_eV": 3.87, "with_spin_orbit": {"sizes_of_spin_moments_μB": {"Ce": 0.8, "U": {"from": 1.07, "to": 1.58}}, "net_spin_moment_μB_per_formula_unit": 5.68}, "without_it_on_the_same_k_points": {"sizes_of_spin_moments_μB": {"Ce": 0.81, "U": {"from": 1.17, "to": 1.69}}, "net_spin_moment_μB_per_formula_unit": 6.0}, "list_of_orders": [{"order": "parallel spins", "energy_meV_per_magnetic_atom": 0}, {"order": "spins opposed in none of the U2–U2 pairs at 3.86 Å, 1/4 of the U1–U2 pairs at 3.87 Å and half of the U1–U1 pairs at 3.89 Å", "energy_meV_per_magnetic_atom": 3.6}, {"order": "spins opposed in none of the U2–U2 pairs at 3.86 Å, half of the U1–U2 pairs at 3.87 Å and all of the U1–U1 pairs at 3.89 Å", "energy_meV_per_magnetic_atom": 5.3}, {"order": "spins opposed in all of the U2–U2 pairs at 3.86 Å, half of the U1–U2 pairs at 3.87 Å and none of the U1–U1 pairs at 3.89 Å", "energy_meV_per_magnetic_atom": 5.7}, {"order": "Ce opposed to U", "energy_meV_per_magnetic_atom": 13.6}]}, "ground_state": {"method": "r²SCAN+U", "program": "our DFT code", "energy_above_hull_meV_per_atom": 0}, "repeats": [{"of": "relaxation and ground state", "report": ["VASP relaxed CeU₃O₈ again in r²SCAN+U, from our DFT code's structure and magnetic order, with VASP's own PAW files. Our DFT code's values are in brackets.", "It has space group Cmmm, with a = 7.729 Å (7.729 Å), b = 10.945 Å (10.938 Å), c = 3.891 Å (3.886 Å), and no atom shifted by more than 0.004 Å within the cell.", "Formation energy: −3.730 eV per atom (−3.731).", "Volume: 13.71 Å³ per atom (13.69).", "Gap: 0.00 eV (0.00).", "Net moment: 6.00 μB per formula unit (6.00).", "Largest site moment: 1.72 μB (1.69).", "VASP's U acts within its atomic spheres, on other orbitals than our DFT code's, so the codes differ more than they would without a U. VASP's fitted energies for Ce, U and O were matched to our DFT code's results, so the formation energies agree partly by construction.", "In the repeat of the ground state's state, each element's largest moment in μB is Ce 0.81 (0.81) and U 1.72 (1.69).", "The repeat ended in the magnetic order that it was started in.", "VASP can't search for the lowest filling of the f orbitals, so it was started from the one that our DFT code found, and kept that. Started from free atoms instead, it finds the same filling."], "run_times": {"this_calculation": ["The learned potential PET-OMat, finite-difference Hessian to precondition DFT's relaxation (12 atoms): 8 s on 4 vCPUs (AMD EPYC).", "VASP, r²SCAN+U relaxation (12 atoms, 640 k-points, spin-polarised, 3 steps): 6.0 h on 32 vCPUs (AMD EPYC).", "VASP, r²SCAN+U single point (12 atoms, 640 k-points, spin-polarised): 8.3 h on 32 vCPUs (AMD EPYC).", "VASP, r²SCAN+U single point with band energies (12 atoms, 640 k-points, bands at 386 k-points, spin-polarised): 2.5 h on 32 vCPUs (AMD EPYC).", "Together these used 538 vCPU-hours."]}}], "notes_on_the_results": {"notes": ["By their coarse meshes of k-points, the list's energies can be several meV off.", "The magnetic order is undecided, since the lowest states are too close to rank with confidence. One of them has opposed spins and no net moment, and the values are for another.", "This is the lowest state found from 37 collinear starts. The list's distances and energies, per Ce or U atom, are from rougher runs with fewer k-points, on the structure relaxed from parallel spins. With the two compared states relaxed and with the full k-points, the best other state (spins opposed in none of the U2–U2 pairs at 3.86 Å, half of U1–U2 at 3.87 Å and all of U1–U1 at 3.89 Å) lies 2.9 meV per Ce or U atom higher. The gap depends on the order: in r²SCAN+U and on the same k-points, another state, with opposed spins and no net moment, has a gap of 0.32 eV. The list leaves out further states, from +9.3 up.", "An order of the f orbitals strains the crystal by up to 0.5% and shifts atoms by up to 0.09 Å, which is averaged out in the structure that is given. Before that averaging, U1 has 8 O (4 at 2.25, 2 at 2.32 and 2 at 2.41 Å); half of U2 has 8 O at 2.30 to 2.43 Å and half has 8 O at 2.28 to 2.43 Å; Ce has 8 O at 2.40 to 2.49 Å.", "The electrons with a U may settle in several states, and this is the lowest that a search found in this cell. The orbitals with a U have less symmetry than the starting structure, and the atoms were free to follow. The moment on Ce is the spin alone, without the orbital moment, which opposes the spin and is usually larger.", "It is a half-metal, with its gap in the minority spin.", "The crystal comes out as a metal with its U, which suits insulators: a U favours moments, and an order of charges or orbitals that would open a gap can be missed.", "Spin–orbit coupling takes the ground state's density of states at the Fermi level from 0.09 to 0.07 per eV per atom."]}}